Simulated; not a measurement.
{"formula": "CuMnScSe3", "space_group": "P2_1/m", "property": "orbital make-up of the electronic states", "method": {"name": "r²SCAN, with Löwdin's projections of the states", "program": "our DFT code", "known_error": "In our tests on 61 crystals, our DFT code and VASP agreed within 0.05 eV on a centre and 1 point on a share nine times in ten, but another choice of orbitals often changes a share by 10 to 60% of itself, and typically moves a centre by 0.1 eV, or by 0.3 for an early metal's d and 0.7 for a metal's p."}, "notes": ["Our DFT code projects the states on free atoms' orbitals, made orthogonal by Löwdin's method, and our own script averages over energy, so counts and shares are approximate.", "A shell's centre is the mean energy of the middle 80% of its filled states, over all its element's atoms, and its marks are the means around their 10% and 90% points. Its count includes its share of the bonds, so a formally empty shell has one too.", "Energies are from the valence-band top, and states are counted down to −12 eV, or −17 for Sc 3d and Se 4p. A shell may have gaps between its marks, so its centre is a mean and needn't be a level. Weight in a distant band can pull a mark far out, and the centre too.", "The shares of the highest filled and the lowest empty state are means over any states that are degenerate with them. Those within 0.3 eV can differ, since a flatter band nearby can outweigh that state.", "The rest of the states lies in shells that aren't named, such as most elements' outer s, or in no orbital, as between the atoms. Most metals' empty p shells aren't projected on, so their neighbours' counts and shares take in part of that weight.", "The d shell of Sc is wide enough to take in part of the neighbours' states, so its weight in the filled states can be too high.", "These states are calculated without spin–orbit coupling, which would split Se 4p.", "The remaining notes are on the crystal's structure and ground state.", "r²SCAN can choose the wrong magnetic order, or give one to a crystal that really has none."], "caution": "The crystal's structure or ground state is in some doubt; see the notes after the results.", "values": {"filled_shells": {"Cu 3d": {"electrons_per_atom": 9.7, "centre_eV": -2.7, "lower_mark_eV": -4.2, "upper_mark_eV": -1.3}, "Mn 3d": {"electrons_per_atom": 5.3, "centre_eV": -3.72, "lower_mark_eV": -4.8, "upper_mark_eV": -2.0}, "Sc 3d": {"electrons_per_atom": 1.7, "centre_eV": null, "lower_mark_eV": null, "upper_mark_eV": -1.3}, "Se 4p": {"electrons_per_atom": 4.9, "centre_eV": -3.39, "lower_mark_eV": -5.5, "upper_mark_eV": -1.2}}, "shares_within_0.3_eV_of_the_valence_band_top_percent": {"Se 4p": 59, "Cu 3d": 30, "Sc 3d": 4, "Mn 3d": 4, "the rest": 2}, "shares_within_0.3_eV_of_the_conduction_band_bottom_percent": {"Sc 3d": 59, "Mn 3d": 24, "Se 4p": 7, "Cu 3d": 1, "the rest": 9}, "shares_of_the_highest_filled_state_percent": {"Se 4p": 61, "Cu 3d": 29, "Sc 3d": 5, "Mn 3d": 4, "the rest": 1}, "shares_of_the_lowest_empty_state_percent": {"Sc 3d": 60, "Mn 3d": 25, "Se 4p": 4, "Cu 3d": 1, "the rest": 10}}, "structure": {"cell": {"a": 7.372, "b": 3.735, "c": 8.959, "beta": 101.43}, "sites": [["Cu", "2e", 0.0841, 0.25, 0.0794], ["Mn", "2e", 0.2035, 0.25, 0.7816], ["Sc", "2e", 0.6759, 0.25, 0.6745], ["Se", "2e", 0.069, 0.25, 0.3441], ["Se", "2e", 0.5955, 0.25, 0.3538], ["Se", "2e", 0.7269, 0.25, 0.9834]], "relaxed_in": "r²SCAN", "starting_structure": "a calculated one from the Open Quantum Materials Database"}, "ground_state": {"method": "r²SCAN", "program": "our DFT code", "energy_above_hull_meV_per_atom": 81, "magnetic_order": "antiferromagnetic"}, "notes_on_the_results": {"notes": ["Part of Sc 3d lies far down, among the s bands, which pull its lower mark down to −9.2 eV, and can pull its centre too, which comes out at −3.16 eV, so neither is given as a value.", "The remaining notes are on the crystal's structure and ground state.", "Without a U, the gap in r²SCAN of a compound with moments on an open d shell can be several times too narrow."]}, "run_times": {"this_property": ["Our DFT code, r²SCAN single point with density of states (24 atoms, 96 k-points, 420-point k-mesh for the density of states, spin-polarised): 2.1 min on 16 vCPUs (AMD EPYC)."]}}